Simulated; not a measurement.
{"formula": "CsLiPuO3", "space_group": "P2_1/m", "property": "magnetic ordering temperature, exchange couplings and magnons", "method": {"name": "r²SCAN+U (U = 1 eV on Pu) fit to collinear orders' energies, with a classical Monte Carlo", "program": "The DFT code and UppASD 6.0.2", "known_error": "Our tests had too few crystals with such spins to give its error."}, "notes": ["These values belong to the calculated collinear order, which may well not be the real one, and another order would have others.", "The couplings are from the energies of collinear orders, with the relaxed crystal held. 13 runs were made, in cells of up to 24 atoms. The k-meshes have 20 to 40 points.", "The Curie–Weiss temperature is much rougher than an ordering temperature, and can have the wrong sign where couplings compete.", "With the same couplings, quantum spins S would have mean-field and Curie–Weiss temperatures (S + 1)/S times as large as these classical ones.", "With a U the couplings and magnons may still be too strong. Classical spins order too low, which can hide that in the temperature.", "The remaining notes are on the crystal's structure and ground state.", "r²SCAN+U can choose the wrong magnetic order, or give one to a crystal that really has none."], "caution": "Some of these results are doubtful; see the notes after them.", "values": {"curie_temperature_K": null}, "structure": {"cell": {"a": 7.971, "b": 3.599, "c": 8.073, "beta": 110.6}, "sites": [["Cs", "2e", 0.2174, 0.25, 0.2635], ["Li", "2e", 0.0708, 0.25, 0.5953], ["Pu", "2e", 0.6814, 0.25, 0.1558], ["O", "2e", 0.1531, 0.25, 0.8539], ["O", "2e", 0.5134, 0.25, 0.8618], ["O", "2e", 0.8307, 0.25, 0.4316]], "relaxed_in": "r²SCAN+U (U = 1 eV on Pu)", "starting_structure": "a calculated one from the Alexandria database"}, "ground_state": {"method": "r²SCAN+U", "program": "dft", "energy_above_hull_meV_per_atom": 4, "magnetic_order": "ferromagnetic", "kind_of_order_is_decided_in_this_method": false}, "notes_on_the_results": {"notes": ["Because of the f moments of Pu, none of the figures below is given as a value.", "They are fitted to E = −Σ J e·e over pairs of unit vectors, so a positive J favours parallel spins. There are 5 couplings, out to 7.3 Å, which take in those of longer bonds. Of the couplings, 2 are too small to tell from none, and taken as none. The fit has no separate term for 2 bonds within that reach, the shortest at 6.22 Å, so their couplings are either missing or taken in by others. The model lacks a coupling between spins two steps apart along a row of neighbours, at 7.2 Å, which no order in a merely doubled cell can show. The fit misses the energies by 0.02 meV per spin, where those energies span 11 meV per spin. The spins are Pu 4.0 μB, by the orders' net moments. Spin–orbit coupling is left out, and the functional describes the f moments of Pu badly, so what follows may be far from the truth.", "The chief couplings in meV, each with the first atom's number of such neighbours: Pu–Pu +5.58 (2 at 3.58 Å), −0.88 (2 at 3.60 Å), +0.11 (2 at 6.33 Å).", "All of one atom's couplings add up to: Pu +9.62 meV.", "In the model this order is stable against every small turn, so no spiral, canting or other order lies lower. But the coupling that the model lacks, two steps along a row, can turn such an order into a spiral, and usually lowers the ordering temperature. So a spiral isn't ruled out for the crystal.", "In a classical Monte Carlo (UppASD) it orders at 3.9 K, against 37 K in mean field. In one direction its order has next to no stiffness, since its layers or chains are hardly coupled or since couplings cancel, and a lone layer or chain of such spins never quite orders. So the Monte Carlo's figure is only an estimate: the temperature at which the order spreads across the finite sample that was simulated, or across one of its layers. Whether and where the real crystal orders would depend on its anisotropy and on quantum fluctuations, which are left out. The Curie–Weiss temperature is +37 K for these classical spins.", "Magnons, by UppASD's linear spin-wave theory without anisotropy: their band is 11 meV wide, and some spins twist almost freely, at least in one direction, so no stiffness is given for the long waves.", "The remaining notes are on the crystal's structure and ground state.", "The ground state's moments on plutonium are the spins alone, without the orbital moments that spin–orbit coupling brings. The real moments on plutonium, and their order, may be quite different, or they may vanish.", "The magnetic order is undecided, since the lowest states are too close to rank with confidence."]}, "run_times": {"this_property": ["r²SCAN+U single point, 5 runs (spin-polarised): from 49 s (12 atoms, 40 k-points) to 1.7 min (24 atoms, 20 k-points) on 4 vCPUs (Intel Xeon), summing to 5.2 min.", "r²SCAN+U single point, 8 runs (24 atoms, 24 k-points, spin-polarised): 12 to 37 s each on 16 vCPUs, summing to 3.3 min.", "UppASD, classical Heisenberg Monte Carlo temperature scan with the model's ground state and spin waves (2 spins and 6 couplings per cell, supercells of some thousands of spins): 22 s on 16 vCPUs (AMD EPYC).", "Together these used 79 vCPU-minutes."]}}